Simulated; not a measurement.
{"formula": "WSi2", "space_group": "I4/mmm", "property": "the elastic constants, and the bulk, shear and Young's moduli", "method": {"name": "small strains, starting from the crystal as relaxed in revTPSS", "program": "VASP 6.6.1", "run_in": "revTPSS", "as_run": ["VASP strained the relaxed crystal, in revTPSS."], "in_general": "The cell is strained slightly along each independent direction, its atoms are relaxed, and the elastic constants are read from the stresses, in the ground state's own method and magnetic order. The moduli are Hill's means for a dense polycrystal at 0 K. They say how a perfect crystal gives at first, and nothing of when it yields or breaks. Our DFT code, VASP or ABINIT gives the forces and stresses, and our own scripts fit the constants to them. Outside our DFT code they also relax the atoms, and they correct VASP's stress for its cutoff."}, "notes": ["VASP strained the relaxed crystal, in revTPSS."], "structure": {"cell": {"a": 3.194, "c": 7.813}, "sites": [["W", "2a", 0, 0, 0], ["Si", "4e", 0, 0, 0.3341]], "relaxed_in": "revTPSS", "starting_structure": "a measured one from the Crystallography Open Database"}, "values": {"bulk_modulus_in_GPa": 241, "shear_modulus_in_GPa": 207, "Young's_modulus_in_GPa": 482}, "notes_on_the_results": {"notes": ["Elastic constants in GPa (atoms relaxed under strains of about 2%, x along a and y in the plane of a and b): C₁₁ = 453, C₁₂ = 135, C₁₃ = 104, C₃₃ = 581, C₄₄ = 219, C₆₆ = 223.", "A polycrystal, by Hill's mean: bulk modulus 241 GPa, shear modulus 207 GPa, Young's modulus 482 GPa, Poisson's ratio 0.17."]}, "run_times": {"this_calculation": ["The learned potential PET-OMat, finite-difference Hessian to precondition DFT's relaxation, 4 runs (3 atoms): 9 to 11 s each on 4 vCPUs (AMD EPYC), summing to 40 s.", "VASP, revTPSS relaxation in a fixed cell for the elastic constants, 2 runs (3 atoms, 23×23×23 k-mesh, 2 steps): 5.5 to 5.6 min each on 32 vCPUs (AMD EPYC).", "VASP, revTPSS relaxation in a fixed cell for the elastic constants, 2 runs (3 atoms, 23×23×23 k-mesh, 2 steps): 3.9 to 6.3 min each on 16 vCPUs.", "Together these used 8.7 vCPU-hours."]}}